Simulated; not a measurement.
{"formula": "Ta5VW4", "space_group": "P4/mmm", "property": "Bader charges", "method": {"name": "r²SCAN, with Bader's analysis of the density", "program": "our DFT code", "known_error": "In our tests on over 100 crystals, our DFT code's and VASP's mean charges of an element differed by 0.01 e in the median, and by about 0.3 e at most, in perchlorates, where our DFT code's match a calculation with all the electrons."}, "notes": ["Sites are numbered by element in the order of the structure's list, and are given only where an element's atoms differ by 0.05 e or more.", "A Bader charge is not an oxidation state: in a salt it's usually smaller, and in an alloy it also counts how the atoms share the space.", "Our own script averages the atoms' charges, and gives any maximum of the density on a bond between two like atoms of a non-metal or metalloid to those atoms.", "Electrons between the atoms, as in an electride, count as an atom's unless the density has a maximum there.", "The values leave out spin–orbit coupling.", "The remaining notes are on the crystal's structure and ground state.", "r²SCAN can give a metal moments that are too large, or that the real one lacks, and can choose the wrong order."], "structure": {"cell": {"a": 3.227, "c": 16.033}, "sites": [["Ta", "1a", 0, 0, 0], ["Ta", "2g", 0, 0, 0.2013], ["Ta", "2g", 0, 0, 0.4009], ["V", "1d", 0.5, 0.5, 0.5], ["W", "2h", 0.5, 0.5, 0.1006], ["W", "2h", 0.5, 0.5, 0.3027]], "relaxed_in": "r²SCAN", "starting_structure": "a calculated one from the Alexandria database"}, "values": {"mean_charges_e": {"Ta": 0.54, "V": 0.3, "W": -0.75}, "charges_of_unlike_sites_e": {"Ta1": 0.7, "Ta2": 0.7, "Ta3": 0.29, "W1": -0.71, "W2": -0.79}, "mean_basin_volumes_Å3": {"Ta": 15.5, "V": 13.0, "W": 19.0}}, "ground_state": {"method": "r²SCAN", "program": "our DFT code", "energy_above_hull_meV_per_atom": 35, "magnetic_order": "antiferromagnetic"}, "run_times": {"this_property": ["Our DFT code, r²SCAN single point with Bader charges (20 atoms, 256 k-points, spin-polarised): 40 s on 16 vCPUs (AMD EPYC)."]}}